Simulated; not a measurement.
{"formula": "ZnC2O4", "space_group": "P2_1/c", "property": "Seebeck coefficient against doping and temperature", "of": {"carriers": "electrons"}, "method": {"name": "Boltzmann equation at a constant relaxation time, on r²SCAN's bands with spin–orbit coupling", "program": "The DFT code and BoltzTraP2 26.3.1", "known_error": "In our only tests with gaps over 1 eV in r²SCAN, on three oxides and TiCoSb, whose gaps reach 2.2 eV, it fell short of all 14 measured coefficients, typically by a third."}, "notes": ["BoltzTraP2 interpolated the bands from 286 k-points that symmetry leaves distinct, and misses further points near the edges by about 1 meV.", "Each mass is that of one parabolic band with as many electrons and the same conductivity or Seebeck coefficient.", "The values without an axis are for grains of all orientations side by side. In so low a symmetry the axes are the conductivity's principal ones, which are found anew at each doping and temperature.", "While one sign of carrier conducts, the coefficient depends on how the relaxation time changes with energy, and not on its length. The second set of values has scattering in proportion to the density of states, which in doped crystals missed measurements by more, nearly always falling short, and sometimes had the wrong sign.", "Doping only moves the Fermi level in the static crystal's bands, which is crude at 10²¹ per cm³. Phonon drag and polarons are left out, and whether the crystal can be so doped or so heated isn't calculated.", "The remaining notes are on the crystal's structure and ground state.", "The gap in r²SCAN is typically 20 to 30% too narrow, by our tests."], "caution": "Some of these results are doubtful; see the notes after them.", "values": {"net_doping_per_cm3": [1e+18, 1e+19, 1e+20, 1e+21], "seebeck_coefficient_microvolt_per_K": {"300 K": [-745, -547, -350, -164], "600 K": [-816, -617, -419, -222], "900 K": [-844, -646, -448, -249]}, "seebeck_coefficient_with_scattering_by_density_of_states_microvolt_per_K": {"300 K": [-676, -478, -286, -123], "600 K": [-782, -584, -387, -199], "900 K": [-829, -631, -433, -238]}, "seebeck_coefficient_by_axis_microvolt_per_K": {"best conducting": {"300 K": [-748, -550, -352, -164], "600 K": [-814, -615, -417, -220], "900 K": [-840, -642, -443, -244]}, "second": {"300 K": [-742, -544, -347, -161], "600 K": [-816, -618, -420, -224], "900 K": [-849, -651, -452, -254]}, "third": {"300 K": [-744, -546, -350, -170], "600 K": [-821, -622, -424, -228], "900 K": [-848, -650, -451, -252]}}, "conductivity_over_relaxation_time_1e18_per_ohm_m_s": {"300 K": [0.0091, 0.091, 0.91, 8.4], "600 K": [0.0074, 0.074, 0.74, 7.0], "900 K": [0.0063, 0.062, 0.62, 6.0]}, "conductivity_over_relaxation_time_by_axis_1e18_per_ohm_m_s": {"best conducting": {"300 K": [0.014, 0.14, 1.4, 13], "600 K": [0.011, 0.11, 1.1, 11], "900 K": [0.0094, 0.094, 0.93, 9.0]}, "second": {"300 K": [0.0093, 0.092, 0.91, 8.4], "600 K": [0.0074, 0.074, 0.73, 7.0], "900 K": [0.0063, 0.063, 0.63, 6.1]}, "third": {"300 K": [0.0043, 0.043, 0.43, 3.9], "600 K": [0.0036, 0.036, 0.36, 3.4], "900 K": [0.0031, 0.031, 0.31, 3.0]}}, "fermi_level_above_the_conduction_band_bottom_eV": {"300 K": [-0.16, -0.1, -0.04, 0.04], "600 K": [-0.37, -0.25, -0.13, -0.01], "900 K": [-0.61, -0.43, -0.25, -0.06]}, "conductivity_mass_in_electron_masses": {"300 K": [3.1, 3.1, 3.1, 3.3], "600 K": [3.8, 3.8, 3.8, 4.0], "900 K": [4.5, 4.5, 4.5, 4.7]}, "seebeck_mass_in_electron_masses": {"300 K": [7.0, 7.0, 7.0, 6.9], "600 K": [6.1, 6.1, 6.0, 5.8], "900 K": [5.0, 5.0, 5.0, 4.8]}, "highest_power_factor_over_relaxation_time_1e10_W_per_m_K2_s": {"300 K": 23, "600 K": 35, "900 K": 37}, "doping_at_that_power_factor_per_cm3": {"300 K": 1e+21, "600 K": 1e+21, "900 K": 1e+21}, "seebeck_coefficient_at_that_power_factor_microvolt_per_K": {"300 K": -164, "600 K": -222, "900 K": -249}, "gap_of_these_bands_eV": 3.72}, "structure": {"cell": {"a": 5.331, "b": 5.118, "c": 6.132, "beta": 119.68}, "sites": [["Zn", "2a", 0, 0, 0], ["C", "4e", 0.4554, 0.1182, 0.9101], ["O", "4e", 0.2015, 0.2029, 0.8223], ["O", "4e", 0.3574, 0.7099, 0.6351]], "relaxed_in": "r²SCAN", "starting_structure": "a calculated one from the Materials Project"}, "ground_state": {"method": "r²SCAN", "program": "dft", "energy_above_hull_meV_per_atom": 81, "magnetic_order": "none"}, "notes_on_the_results": {"notes": ["The bands have a gap of 3.72 eV, against a gap of 3.73 eV without spin–orbit coupling.", "Within 0.3 eV of their bottom, the conduction bands have minima at the zone-boundary point k = (0, 0.5, 0.5) (one valley, shared by 2 bands) and at Γ (one valley, 0.01 eV higher). Here k is in the reciprocal axes of the conventional cell. Valleys with a barrier of under 15 meV between them count as one.", "The highest power factor is sought among the dopings of 10¹⁷ to 10²¹ per cm³ that give the coefficient the carriers' own sign, and leave the Fermi level within 0.5 eV of the gap. At 300, 600 and 900 K it is still rising at one of those limits."]}, "run_times": {"this_property": ["r²SCAN+SOC single point with band energies, 2 runs (14 atoms, 72 k-points): 16 s (bands at 88 k-points) and 30 s (bands at 230 k-points) on 16 vCPUs (AMD EPYC).", "BoltzTraP2, band interpolation and Boltzmann transport (14 atoms, 6 bands, 286 irreducible k-points): 5 s on 4 vCPUs (AMD EPYC).", "BoltzTraP2, band interpolation and search for valleys (14 atoms, 6 bands, 286 irreducible k-points): 3 s on 4 vCPUs (AMD EPYC).", "Together these used 13 vCPU-minutes."]}}